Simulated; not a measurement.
{"formula": "InTaS2", "space_group": "P-6m2", "property": "optical response and colour of a metal", "method": {"name": "r²SCAN", "program": "dft", "known_error": "In our tests on 21 metals, its reflectance near 633 nm missed the measured one by 4 percentage points in the median, but by 19 to 28 in copper, TiN and AuAl₂, and in an earlier test by 38 in VN."}, "notes": ["The spectrum is that of independent particles, without local fields or spin–orbit coupling. The free electrons' damping isn't calculated, but taken as 0.1 eV. The transitions between bands are smeared by 0.1 eV, and their lifetimes, which would smooth peaks and dips, are left out.", "A reflectance is a flat surface's at normal incidence, and the colour is that of its mirror reflection in daylight. They and ε are means over polarisations. The film is free-standing and has that mean ε, and the sunlight is AM1.5G. The sphere is far smaller than the wavelength, and a value for a range is a mean over photon energy. The dip is the lowest clear local minimum from 390 to 750 nm, and its place is only rough.", "The lowest plasmon is taken as the first energy at which ε₁ rises through zero with an ε₂ under 2, or under 5 if that zero is sharp. The strongest peak of energy loss can lie far higher. Over 8 eV ε₁ often grazes zero, so the plasmon can be many eV wide, and another zero could have counted. Its energy hasn't been tested against measurement."], "caution": "The crystal's structure or ground state is in some doubt; see the notes after the results.", "structure": {"cell": {"a": 3.31, "c": 8.817}, "sites": [["In", "1a", 0, 0, 0], ["Ta", "1d", "1/3", "2/3", 0.5], ["S", "2g", 0, 0, 0.3235]], "relaxed_in": "r²SCAN", "starting_structure": "a calculated one from the Materials Project"}, "values": {"unscreened_plasma_energy_of_free_electrons_eV": 3.79, "least_unscreened_plasma_energy_over_polarisations_eV": 2.92, "polarisation_of_plasmon_and_onset": "across c", "lowest_plasmon_eV": 19.82, "interband_onset_eV": null, "reflectance_percent": {"450 nm": 32, "550 nm": 35, "633 nm": 40, "650 nm": 37}, "permittivity_at_633_nm": {"ε1": 3.3, "ε2": 10}, "dip_in_reflectance": {"wavelength_nm": 490, "reflectance_percent": 30}, "interband_ε2": {"0.5 eV": 45, "0.75 eV": 39, "1 eV": 33, "1.25 eV": 12, "1.5 eV": 5.6, "2 eV": 10, "3 eV": 7.3, "5 eV": 8.8}, "colour_CIELAB": {"L*": 66, "a*": 6, "b*": 6, "C*": 8}, "sunlight_absorbed_by_an_opaque_piece_percent": 51, "daylight_through_a_10_nm_film_percent": 52, "width_of_hyperbolic_range_eV": 0.26, "absorption_of_a_small_sphere_in_water_um2_per_um3": {"400 to 700 nm": 18, "700 to 1350 nm": 9.4}, "mean_interband_ε2_from_800_to_2500_nm": 26}, "ground_state": {"method": "r²SCAN", "program": "dft", "energy_above_hull_meV_per_atom": 0, "magnetic_order": "none"}, "notes_on_the_results": {"notes": ["The free electrons' plasma energy is 3.79 eV (4.2 across c and 2.9 along c). The plasmon is given for light polarised across c, where the crystal conducts best. That polarisation's ε₁ first rises through zero at 1.81 eV, but with an ε₂ of 6.1 that is too damped to count as a plasmon. The lowest zero that is sharp, or has little loss, is the plasmon at 19.82 eV.", "Up to 8 eV, the mean ε₂ of the transitions between bands has local peaks of 45 at 0.5 eV, 10 at 2.0 eV, 9.1 at 3.3 eV and 11 at 5.4 eV. For light polarised across c, the ε₂ of the transitions between bands is already over 1 at 0.3 eV, the lowest energy that is looked at, so no onset is given. A clear window, in which it stays under 1 just above the plasmon, is looked for only where the plasmon lies under 5 eV.", "At 633 nm, by axis, ε is 0.30 + 12i across c and 9.3 + 7.3i along c. Depending on the polarisation, it reflects 44% across c and 33% along c, a contrast of 11 points.", "Between 0.5 and 5 eV, a small sphere of it in water absorbs with its most prominent peak at 4.00 eV, where its cross-section for each volume is 40 μm² per μm³ and ε is 0.65 + 5.2i for the polarisation that absorbs most. The sphere's plasmon needs ε₁ near −3.5 and a small ε₂.", "From 1.42 eV to 1.68 eV the crystal is hyperbolic: ε₁ is negative for one polarisation and positive for another, and in both larger in size than ε₂. The loss matters least at 1.51 eV, where ε is −12 + 7.4i across c and 4.7 + 3.0i along c. Its lower end is set by the positive ε₁, where ε is 3.5 + 3.7i along c. Its upper end is set by the negative ε₁, where ε is −5.1 + 5.3i across c.", "The remaining notes are on the crystal's structure and ground state.", "Learned potentials relaxed some other structures of this formula and put them higher, and DFT didn't calculate them, so one may still be lower."]}, "run_times": {"this_property": ["r²SCAN single point with independent-particle optics (4 atoms, 845 k-points, 30 empty bands): 10 min on 4 vCPUs (AMD EPYC)."]}}